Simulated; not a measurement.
{"formula": "Ti4AuC2Bi", "space_group": "P-6m2", "property": "electric field gradients and quadrupole couplings", "method": {"name": "r²SCAN", "program": "dft", "known_error": "These runs use's own PAW data, which differ from the ground state's."}, "notes": ["Spin–orbit coupling is left out, which can move the gradients at and beside Au and Bi. In our tests it moved some heavy elements' by next to nothing, and Bi's in Bi₂Se₃ by over half."], "caution": "Some of these results are doubtful; see the notes after them.", "structure": {"cell": {"a": 3.179, "c": 13.57}, "sites": [["Ti", "2g", 0, 0, 0.3251], ["Ti", "2h", "1/3", "2/3", 0.1615], ["Au", "1a", 0, 0, 0], ["C", "2i", "2/3", "1/3", 0.2445], ["Bi", "1d", "1/3", "2/3", 0.5]], "relaxed_in": "r²SCAN", "starting_structure": "a calculated one from the Open Quantum Materials Database"}, "values": {"sites": {"Ti1": {"Vzz_1e21_V_per_m2": 2.69, "asymmetry": 0.0, "isotope": "49Ti", "quadrupole_coupling_size_MHz": 16.1, "highest_NQR_line_MHz": 3.44}, "Ti2": {"Vzz_1e21_V_per_m2": 1.91, "asymmetry": 0.0, "isotope": "49Ti", "quadrupole_coupling_size_MHz": 11.4, "highest_NQR_line_MHz": 2.44}, "Au": {"Vzz_1e21_V_per_m2": -35.6, "asymmetry": 0.0, "isotope": "197Au", "quadrupole_coupling_size_MHz": 471, "highest_NQR_line_MHz": 235}, "C": {"Vzz_1e21_V_per_m2": 0.07, "asymmetry": 0.0}, "Bi": {"Vzz_1e21_V_per_m2": -59.3, "asymmetry": 0.0, "Vzz_axis": "along c", "isotope": "209Bi", "quadrupole_coupling_size_MHz": 605, "highest_NQR_line_MHz": 101}}}, "ground_state": {"method": "r²SCAN", "program": "dft", "energy_above_hull_meV_per_atom": 77, "magnetic_order": "none"}, "notes_on_the_results": {"notes": ["The gradients are for atoms at rest. Vzz is the tensor's principal value of largest size. A coupling is the size of eQVzz/h, for the isotope's tabulated quadrupole moment Q (Stone, IAEA, INDC(NDS)-0833, 2021, and for Bi arXiv:2503.19488). A site's number counts its element's sites in the structure's order.", "By Löwdin's projections in the DFT code, Bi's p orbital along the axis of Vzz holds 1.40 electrons, and the two across it 1.06 each on average. These counts move charge from anions to cations, so they compare only between sites with like neighbours, and to about 0.03 electron. In our tests such counts followed large changes of a gradient, but not always those of about 10%.", "The gradient at Au is less sure than the known error says. Those of linear gold(I) were 11 to 38% too small, and those of square-planar gold(III) up to 1.9 mm/s off, most of all where the measured one is near zero.", "At Ti1, Ti2, Au and C, a coarser mesh of k-points may change the gradient by up to a quarter, or by 0.04 × 10²¹ V/m² where it is small."]}, "run_times": {"this_property": ["r²SCAN single point with electric field gradients (8 atoms, 4,056 k-points): 71 s on 4 vCPUs (Intel Xeon).", "r²SCAN single point with electric field gradients on a coarser k-mesh as a check (8 atoms, 2,000 k-points): 61 s on 4 vCPUs (Intel Xeon).", "r²SCAN single point (8 atoms, 1,024 k-points): 16 s on 4 vCPUs (AMD EPYC).", "Together these used 9.9 vCPU-minutes."]}}